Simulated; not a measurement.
{"formula": "CaLa2Te4", "space_group": "I-42d", "property": "Seebeck coefficient against doping and temperature", "of": {"carriers": "holes"}, "method": {"name": "Boltzmann equation at a constant relaxation time, on r²SCAN's bands with spin–orbit coupling and without rVV10", "program": "The DFT code and BoltzTraP2 26.3.1", "known_error": "In our only tests with gaps over 1 eV in r²SCAN, on three oxides and TiCoSb, whose gaps reach 2.2 eV, it fell short of all 14 measured coefficients, typically by a third."}, "notes": ["Each mass is that of one parabolic band with as many holes and the same conductivity or Seebeck coefficient.", "The values without an axis are for grains of all orientations side by side.", "While one sign of carrier conducts, the coefficient depends on how the relaxation time changes with energy, and not on its length. The second set of values has scattering in proportion to the density of states, which in doped crystals missed measurements by more, nearly always falling short, and sometimes had the wrong sign.", "Doping only moves the Fermi level in the static crystal's bands, which is crude at 10²¹ per cm³. Phonon drag and polarons are left out, and whether the crystal can be so doped or so heated isn't calculated.", "The remaining notes are on the crystal's structure and ground state.", "The gap in r²SCAN+rVV10 is typically 20 to 30% too narrow, by our tests.", "With spin–orbit coupling a gap in r²SCAN+rVV10 is usually too narrow, so it needn't be nearer the real one than the gap without."], "values": {"net_doping_per_cm3": [1e+18, 1e+19, 1e+20, 1e+21], "seebeck_coefficient_microvolt_per_K": {"300 K": [461, 266, 107, 49], "600 K": [576, 379, 201, 82], "900 K": [648, 452, 263, 108]}, "seebeck_coefficient_with_scattering_by_density_of_states_microvolt_per_K": {"300 K": [415, 218, 47, -3], "600 K": [498, 301, 116, 11], "900 K": [558, 362, 172, 33]}, "seebeck_coefficient_by_axis_microvolt_per_K": {"a": {"300 K": [458, 263, 102, 45], "600 K": [568, 372, 193, 77], "900 K": [640, 444, 255, 102]}, "c": {"300 K": [515, 320, 160, 64], "600 K": [646, 449, 262, 104], "900 K": [699, 508, 313, 132]}}, "conductivity_over_relaxation_time_1e18_per_ohm_m_s": {"300 K": [0.052, 0.51, 4.1, 25], "600 K": [0.039, 0.38, 3.4, 23], "900 K": [0.03, 0.3, 2.8, 20]}, "conductivity_over_relaxation_time_by_axis_1e18_per_ohm_m_s": {"a": {"300 K": [0.073, 0.71, 5.6, 31], "600 K": [0.053, 0.52, 4.6, 28], "900 K": [0.039, 0.39, 3.6, 25]}, "c": {"300 K": [0.0088, 0.09, 1.1, 14], "600 K": [0.011, 0.11, 1.2, 13], "900 K": [0.012, 0.12, 1.2, 12]}}, "undoped_seebeck_coefficient_microvolt_per_K": {"600 K": 181, "900 K": 137}, "undoped_seebeck_coefficient_with_scattering_by_density_of_states_microvolt_per_K": {"600 K": 33, "900 K": 166}, "undoped_seebeck_coefficient_by_axis_microvolt_per_K": {"a": {"600 K": 509, "900 K": 346}, "c": {"600 K": -763, "900 K": -427}}, "undoped_conductivity_over_relaxation_time_1e18_per_ohm_m_s": {"600 K": 1.4e-05, "900 K": 0.002}, "undoped_conductivity_over_relaxation_time_by_axis_1e18_per_ohm_m_s": {"a": {"600 K": 1.6e-05, "900 K": 0.0022}, "c": {"600 K": 1.1e-05, "900 K": 0.0016}}, "undoped_carriers_of_each_sign_per_cm3": {"600 K": 210000000000000.0, "900 K": 3.9e+16}, "fermi_level_below_the_valence_band_top_eV": {"300 K": [-0.08, -0.02, 0.07, 0.26], "600 K": [-0.22, -0.1, 0.03, 0.24], "900 K": [-0.4, -0.22, -0.03, 0.21]}, "conductivity_mass_in_electron_masses": {"300 K": [0.55, 0.56, 0.69, 1.1], "600 K": [0.73, 0.74, 0.82, 1.2], "900 K": [0.94, 0.94, 1.0, 1.4]}, "seebeck_mass_in_electron_masses": {"300 K": [0.78, 0.78, 0.84, 1.6], "600 K": [0.95, 0.95, 1.0, 1.4], "900 K": [1.1, 1.1, 1.2, 1.3]}, "highest_power_factor_over_relaxation_time_1e10_W_per_m_K2_s": {"300 K": 6.2, "600 K": 18, "900 K": 27}, "doping_at_that_power_factor_per_cm3": {"300 K": 8e+20, "600 K": 5e+20, "900 K": 5e+20}, "seebeck_coefficient_at_that_power_factor_microvolt_per_K": {"300 K": 53, "600 K": 114, "900 K": 153}, "with_a_coefficient_of_at_least_100_microvolt_per_K": {"highest_power_factor_over_relaxation_time_1e10_W_per_m_K2_s": {"300 K": 4.8}, "doping_at_that_power_factor_per_cm3": {"300 K": 5e+19}, "seebeck_coefficient_at_that_power_factor_microvolt_per_K": {"300 K": 140}}, "gap_of_these_bands_eV": 1.31}, "structure": {"cell": {"a": 9.598, "c": 9.735}, "sites": [["Ca", "4a", 0, 0, 0], ["La", "8d", 0.3739, 0.25, 0.125], ["Te", "16e", 0.0738, 0.1798, 0.3021]], "relaxed_in": "r²SCAN+rVV10", "starting_structure": "a calculated one from the Materials Project"}, "ground_state": {"method": "r²SCAN+rVV10", "program": "dft", "energy_above_hull_meV_per_atom": 19, "magnetic_order": "none"}, "notes_on_the_results": {"notes": ["The bands have a gap of 1.31 eV, against a gap of 1.57 eV without spin–orbit coupling. r²SCAN puts empty f bands too low and filled ones too high, so these results would be unreliable if the narrow f bands of La lay near a band edge, which this calculation doesn't tell.", "Within 0.3 eV of their top, the valence bands have maxima at Γ (one valley), at Γ (one valley, 0.13 eV lower) and at the zone-boundary point k = (0, 0, 1) (one valley, 0.25 eV lower). Here k is in the reciprocal axes of the conventional cell. Valleys with a barrier of under 15 meV between them count as one. Where two bands cross, the interpolation can make the crossing look like a valley.", "The sums count the calculated bands' states within 1.2 eV of the band edges, with BoltzTraP2's limit on the Fermi function's argument (fd._FD_XMAX) set to 60. For the second set, our script finds the mean squared velocity at each energy in bins of 0.005 meV, on up to eight randomly shifted k-meshes.", "BoltzTraP2 interpolated the bands from 99 k-points that symmetry leaves distinct, and misses further points near the edges by about 1 meV. As a check, the sums were repeated with those further points in the interpolation, with other random shifts. That changes the given tables of Seebeck coefficients and conductivities by 1% or less, with a coefficient's size taken as at least 86 μV/K and at most 500.", "The undoped values hang on the gap, and the coefficient above all on the assumption that electrons and holes have the same relaxation time. At 600 and 900 K they hold only for a perfect crystal, since a real one's defects can outnumber so few carriers. At 300 K so few carriers cross the gap that they aren't given.", "The highest power factor is sought among the dopings of 10¹⁷ to 10²¹ per cm³ that give the coefficient the carriers' own sign, and leave the Fermi level within 0.5 eV of the gap. At 300 K its coefficient is under 100 μV/K in size, so the carriers' own conduction of heat would leave a poor thermoelectric."]}, "run_times": {"this_property": ["r²SCAN single point, 2 runs (14 atoms): 15 s (3×3×3 k-mesh) and 33 s (5×5×5 k-mesh) on 4 vCPUs (AMD EPYC).", "r²SCAN single point with band energies (14 atoms, 3×3×3 k-mesh, bands at 37 k-points): 16 s on 16 vCPUs (AMD EPYC).", "r²SCAN single point with band energies, 4 runs (14 atoms, 3×3×3 k-mesh): from 25 s (bands at 10 k-points) to 29 s (bands at 13 k-points) on 4 vCPUs (AMD EPYC), summing to 1.8 min.", "r²SCAN+SOC single point with band energies, 3 runs (14 atoms, 3×3×3 k-mesh): from 23 s (bands at 18 k-points) to 2.0 min (bands at 71 k-points) on 16 vCPUs, summing to 3.0 min.", "BoltzTraP2, band interpolation and Boltzmann transport, 2 runs (14 atoms, 46 bands): 26 s (99 irreducible k-points) and 26 s (123 irreducible k-points) on 4 vCPUs (AMD EPYC).", "BoltzTraP2, band interpolation and search for valleys (14 atoms, 46 bands, 99 irreducible k-points): 3 s on 4 vCPUs (Intel Xeon).", "Together these used 67 vCPU-minutes."]}}